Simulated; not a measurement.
{"formula": "Ca4NiAu", "space_group": "C2/c", "property": "orbital make-up of the electronic states", "method": {"name": "r²SCAN, with Löwdin's projections of the states", "program": "our DFT code", "known_error": "In our tests on 61 crystals, our DFT code and VASP agreed within 0.05 eV on a centre and 1 point on a share nine times in ten, but another choice of orbitals often changes a share by 10 to 60% of itself, and typically moves a centre by 0.1 eV, or by 0.3 for an early metal's d and 0.7 for a metal's p."}, "notes": ["Our DFT code projects the states on free atoms' orbitals, made orthogonal by Löwdin's method, and our own script averages over energy, so counts and shares are approximate.", "A shell's centre is the mean energy of the middle 80% of its filled states, over all its element's atoms, and its marks are the means around their 10% and 90% points. Its count includes its share of the bonds, so a formally empty shell has one too.", "Energies are from the Fermi level, and states are counted down to −12 eV. A shell may have gaps between its marks, so its centre is a mean and needn't be a level. Weight in a distant band can pull a mark far out, and the centre too.", "Densities of states are of both spins, and are converged to about 5%, except beside narrow peaks and in dips. Those at the Fermi level are averaged over about 0.1 eV, so beside a steep edge they take in its tail.", "The empty d shell of Ca is projected on for the shares, and not for the counts.", "The d shell of Ca is wide enough to take in part of the neighbours' states, so its weight at the Fermi level can be too high.", "These states are calculated without spin–orbit coupling, which would split Au 5d."], "caution": "Some of these results are doubtful; see the notes after them.", "structure": {"cell": {"a": 9.285, "b": 13.572, "c": 6.525, "beta": 123.82}, "sites": [["Ca", "8f", 0.1236, 0.1775, 0.0949], ["Ca", "8f", 0.2049, 0.4417, 0.2728], ["Ni", "4e", 0, 0.0024, 0.25], ["Au", "4e", 0, 0.6347, 0.25]], "relaxed_in": "r²SCAN", "starting_structure": "a calculated one from the Alexandria database"}, "values": {"filled_shells": {"Ni 3d": {"electrons_per_atom": 9.2, "centre_eV": -1.52, "lower_mark_eV": -1.9, "upper_mark_eV": -1.1}, "Au 5d": {"electrons_per_atom": 9.9, "centre_eV": -4.86, "lower_mark_eV": -5.0, "upper_mark_eV": -4.7}}, "states_at_the_fermi_level_per_eV_per_atom": 0.56, "mean_states_per_eV_per_atom_in_ranges_from_the_fermi_level": {"−1.5 to 0 eV": 0.88, "−0.3 to 0 eV": 0.54, "0 to 0.3 eV": 0.67, "0 to 1.5 eV": 0.94}, "shares_at_the_fermi_level_percent": {"Ca 3d": 50, "Ni 3d": 8, "Au 5d": 1, "the rest": 41}, "states_at_the_fermi_level_per_eV_per_atom_of_its_element": {"Ca 3d": 0.42, "Ni 3d": 0.28, "Au 5d": 0.031}}, "ground_state": {"method": "r²SCAN", "program": "our DFT code", "energy_above_hull_meV_per_atom": 64, "magnetic_order": "antiferromagnetic", "kind_of_order_is_decided_in_this_method": false}, "notes_on_the_results": {"notes": ["Within 1.5 eV of the Fermi level the density of states, per eV and atom and averaged over about 0.1 eV, is highest (2.36) at the lower end of that range. Within 1.5 eV of the Fermi level it is lowest (0.46) at −0.80 eV.", "The rest of the states lies in shells that aren't named, such as most elements' outer s, or in no orbital, as between the atoms. At the Fermi level it is so large that the named shells are a poor description. Most metals' empty p shells aren't projected on, so their neighbours' counts and shares take in part of that weight.", "The remaining notes are on the crystal's structure and ground state.", "The magnetic order is undecided, since the lowest states are too close to rank with confidence. DFT often gives a metal weak moments that the real one lacks, so this one's may not be real."]}, "run_times": {"this_property": ["Our DFT code, r²SCAN single point with density of states, 2 runs (24 atoms, 90 k-points, 495-point k-mesh for the density of states, spin-polarised): 6.1 to 6.5 min each on 16 vCPUs (AMD EPYC).", "Of these, the runs added for the analysis of the shells (methods run: r²SCAN) used 98 vCPU-minutes.", "Of these, the runs added for the analysis of the Fermi level (methods run: r²SCAN) used 1.7 vCPU-hours.", "A calculation may also rest on runs that weren't added for it."]}}